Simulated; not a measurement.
{"layers_of": "CH3CH(CH2)CH3", "formula": "C4H9", "series": "Only the coverage changes.", "abbreviations": {"CH3CH(CH2)CH3": "isobutyl, C4H9"}, "face": "Ni₂Al₃(10-11)", "about": "Part of a network of reactions for the thermal atomic layer deposition of Ni2Al3 on itself. The slab was cut from the crystal at rev-vdW-DF2's lattice (a = 4.023, c = 4.895 Å), and is 8.5 Å thick, with its lowest 56% of atoms held and Al outermost. In rev-vdW-DF2 it had the lowest surface energy of 27 endings of 9 low-index faces that aren't polar, each in its smallest cell, at chemical potentials midway between those of the film's equilibria with its two neighbouring solids. In rev-vdW-DF2's tests of this slab with Cl, CO and an adatom, a finer k-mesh than the energies' moved an energy of adsorption by up to 0.01 eV (0.9%), a wider cell (where the site was the same) by 0.01 eV (0.9%), and more held layers by 0.04 eV (2.9%), where the percentages are of those energies' mean size.", "method": "Plane-wave PAW DFT in our DFT code. rev-vdW-DF2 made the structures and vibrations, from starts that learned potentials proposed, and r²SCAN+rVV10, optB88-vdW and RPBE are single points on those structures. optB88-vdW is close kin to rev-vdW-DF2, so their agreement shows little. RPBE has no dispersion, so it binds large fragments too weakly, to the slab and to each other. A star marks what is adsorbed. Energies are electronic, with no zero-point energy unless they say so. PET-MAD ran with D3 dispersion. The slab is Al60Ni30, with its lowest 50 atoms held, in a cell of 1.21 nm² by 27.5 Å, with a dipole correction. Its k-mesh is 2×2 shifted for structures and 3×3 for energies, which are extrapolated from a Gaussian smearing of 0.2 eV. Each energy had a search for lower electronic states. rev-vdW-DF2's also tested for a magnet, and the other methods have spin only where it found one. Each layer is the lowest that was found with every copy whole and touching the slab, and with no atom of the slab over about 1.8 Å from its site. It has to repeat with the cell, so an order that doesn't fit is missed. Copies may not come within bonding distance, of about 1.25 single bonds, except by metal, Si or B atoms, or as bare P. Nothing here tests a layer against breaking up, or against a compound of the film.", "known_errors": ["Against 9 binding energies of H, O and small molecules on Ru, Rh and Ir, derived from measurements, the mean absolute error was 0.33 eV (29% of the mean size) in rev-vdW-DF2, 0.49 (43%) in r²SCAN+rVV10, 0.33 (29%) in optB88-vdW and 0.29 (25%) in RPBE. In rev-vdW-DF2, all of them were too strong. RPBE's error is mostly that of NH₃ and two alkanes, which it binds too weakly or not at all. In rev-vdW-DF2, 7 differences between them of over 0.2 eV (0.61 on average) were 25% off, and 100% had the right sign. So rev-vdW-DF2 missed our pass mark (0.2 eV and 25%, with differences under 50% off and 85% right in sign). Trends between faces are barely tested. No measured case had a halogen, a precursor or a large ligand, or was on Mo or a compound.", "Against the 7 densest layers seen in vacuum on Ru and Rh, the mean absolute error was 0.10 of a layer (17% of the mean size) in rev-vdW-DF2, 0.14 (23%) in r²SCAN+rVV10, 0.10 (17%) in optB88-vdW and 0.08 (14%) in RPBE. Ours end where one more molecule binds by under 30 kT, partly at assumed temperatures, and Cl's and Br's were 56% and 31% too dense in rev-vdW-DF2, though slow sticking may limit the measured ones. Against 2 measured falls of binding with coverage on Ru, the mean absolute error was 0.18 eV (41% of the mean size) in rev-vdW-DF2, 0.15 (34%) in r²SCAN+rVV10, 0.18 (40%) in optB88-vdW and 0.07 (16%) in RPBE. So rev-vdW-DF2 met our pass mark (20% in the layers, and 0.2 eV and 50% in the falls). No measured case was of a large ligand, or on Mo or a compound.", "For 42 random fragments and faces, a search twice as long from another seed differed by 0.010 eV a copy on average over 216 counts (4% of their mean change with coverage), and 0.24 at worst, where no atom of the slab had moved by over 0.8 Å. Where one had, it was 0.037 eV a copy on average over 69 counts (11% of their mean change with coverage), and 0.23 at worst.", "In 54 random cases with no spin in the narrower cells, VASP's r²SCAN+rVV10 gave the changes in a copy's mean energy with coverage within 0.011 eV of this program's on average (2.4% of their mean size), and 0.05 eV at worst."], "search": "At each count the learned potential PET-MAD began 48 to 96 relaxations, of ordered and random arrangements and of changes to the lowest. Another learned potential also ranked the lowest, with short anneals. DFT relaxed up to 5 of each count, and a lower one may exist.", "reaction": "4 CH4(g) → CH3CH(CH2)CH3* + 3.5 H2(g)", "how_to_read": "A further copy's energy is the mean for those added since the row before. Structures have z from the clean slab's highest atom, and leave out H. Distances between copies leave out H.", "clean_face_in_rev-vdW-DF2": {"sides_Å": [[11.72, 0.0], [-5.55, 10.32]], "repeats_of_its_smallest_cell": 5, "work_function_eV": 3.87, "highest_atoms_Å": "Ni -1.27 9.65 -1.27; Ni 0.83 1.39 -1.27; Ni 2.19 7.58 -1.27; Ni 5.64 5.52 -1.28; Ni 9.09 3.45 -1.27; Ni 6.43 2.92 -1.21; Ni 2.98 4.98 -1.21; Ni 9.88 0.86 -1.21; Ni -3.93 9.11 -1.21; Ni -0.48 7.05 -1.21; Al 5.34 1.11 0.00; Al 1.90 3.17 0.00; Al 3.25 9.36 0.00; Al 6.70 7.30 0.00; Al -1.56 5.23 0.00; Al 7.98 1.59 -0.06; Al 4.53 3.67 -0.06; Al 5.88 9.85 -0.06; Al -2.38 7.78 -0.06; Al 1.07 5.72 -0.06; Al 0.63 8.89 -0.01; Al 2.72 0.63 0.00; Al 4.08 6.82 0.00; Al 7.53 4.76 -0.01; Al -0.73 2.70 -0.01"}, "layers": [{"copies": 1, "per_nm²": 0.8, "each_further_copy_eV": {"rev-vdW-DF2": 1.55, "r²SCAN+rVV10": 1.81, "optB88-vdW": 1.47, "RPBE": 2.69, "range": "1.22 eV, 65% of their mean size (0.34 eV without RPBE)", "signs": "agree"}, "in_rev-vdW-DF2": {"copies_by_their_bonds": {"C to 1 Al": 1}, "bonds_to_the_slab_Å": {"C–Al": "2.03"}, "mean_bader_charge_e": -0.79, "work_function_eV": 3.76, "largest_move_of_a_slab_atom_Å": 0.36, "structure_Å": "C 10.73 2.17 2.27; C 9.30 2.12 2.83; C 9.08 0.96 3.80; C 8.88 3.45 3.44"}}, {"copies": 2, "per_nm²": 1.7, "each_further_copy_eV": {"rev-vdW-DF2": 1.52, "r²SCAN+rVV10": 1.79, "optB88-vdW": 1.4, "RPBE": 2.75, "range": "1.35 eV, 72% of their mean size (0.39 eV without RPBE)", "signs": "agree"}, "mean_of_all_copies_eV": {"rev-vdW-DF2": 1.53, "r²SCAN+rVV10": 1.8, "optB88-vdW": 1.43, "RPBE": 2.72}, "in_rev-vdW-DF2": {"copies_by_their_bonds": {"C to 1 Al": 2}, "bonds_to_the_slab_Å": {"C–Al": "2.03"}, "to_the_nearest_other_copy_Å": "4.09", "mean_bader_charge_e": -0.79, "work_function_eV": 3.69, "largest_move_of_a_slab_atom_Å": 0.35, "structure_Å": "C 0.29 8.44 2.26; C 0.93 7.17 2.84; C 0.01 6.43 3.81; C 2.31 7.43 3.44; C 10.75 2.20 2.26; C 9.32 2.16 2.83; C 9.10 1.00 3.81; C 8.90 3.49 3.44"}}, {"copies": 3, "per_nm²": 2.5, "each_further_copy_eV": {"rev-vdW-DF2": 1.63, "r²SCAN+rVV10": 1.92, "optB88-vdW": 1.48, "RPBE": 2.93, "range": "1.45 eV, 73% of their mean size (0.44 eV without RPBE)", "signs": "agree"}, "mean_of_all_copies_eV": {"rev-vdW-DF2": 1.57, "r²SCAN+rVV10": 1.84, "optB88-vdW": 1.45, "RPBE": 2.79}, "in_rev-vdW-DF2": {"copies_by_their_bonds": {"C to 1 Al": 3}, "bonds_to_the_slab_Å": {"C–Al": "2.02 to 2.03"}, "to_the_nearest_other_copy_Å": "3.94 to 3.95", "mean_bader_charge_e": -0.77, "work_function_eV": 3.77, "largest_move_of_a_slab_atom_Å": 0.37, "structure_Å": "C 10.70 2.23 2.27; C 9.26 2.21 2.80; C 8.99 1.04 3.74; C 8.85 3.54 3.43; C 0.35 8.43 2.27; C 0.99 7.14 2.80; C 0.07 6.36 3.73; C 2.36 7.39 3.44; C 2.39 0.24 2.29; C 2.75 1.41 3.23; C 2.03 1.30 4.58; C 4.26 1.50 3.46"}}, {"copies": 4, "per_nm²": 3.3, "each_further_copy_eV": {"rev-vdW-DF2": 1.65, "r²SCAN+rVV10": 1.95, "optB88-vdW": 1.47, "RPBE": 3.07, "range": "1.60 eV, 79% of their mean size (0.48 eV without RPBE)", "signs": "agree"}, "mean_of_all_copies_eV": {"rev-vdW-DF2": 1.59, "r²SCAN+rVV10": 1.87, "optB88-vdW": 1.46, "RPBE": 2.86}, "in_rev-vdW-DF2": {"copies_by_their_bonds": {"C to 1 Al": 4}, "bonds_to_the_slab_Å": {"C–Al": "2.02 to 2.03"}, "to_the_nearest_other_copy_Å": "3.76 to 3.91", "mean_bader_charge_e": -0.76, "work_function_eV": 3.87, "largest_move_of_a_slab_atom_Å": 0.41, "structure_Å": "C 7.37 4.39 2.27; C 6.22 5.02 3.07; C 5.99 4.28 4.40; C 6.46 6.50 3.35; C 0.39 8.43 2.26; C 0.95 7.10 2.79; C -0.03 6.37 3.71; C 2.33 7.26 3.43; C 2.56 0.16 2.28; C 3.43 1.01 3.22; C 3.67 0.31 4.56; C 2.81 2.39 3.47; C 10.77 2.53 2.32; C 9.82 1.60 3.10; C 10.41 0.20 3.28; C 9.46 2.17 4.48"}}, {"copies": 5, "per_nm²": 4.1, "each_further_copy_eV": {"rev-vdW-DF2": 2.06, "r²SCAN+rVV10": 2.31, "optB88-vdW": 1.86, "RPBE": 3.96, "range": "2.10 eV, 82% of their mean size (0.45 eV without RPBE)", "signs": "agree"}, "mean_of_all_copies_eV": {"rev-vdW-DF2": 1.68, "r²SCAN+rVV10": 1.96, "optB88-vdW": 1.54, "RPBE": 3.08}, "in_rev-vdW-DF2": {"copies_by_their_bonds": {"C to 1 Al": 5}, "bonds_to_the_slab_Å": {"C–Al": "2.02"}, "to_the_nearest_other_copy_Å": "3.54", "mean_bader_charge_e": -0.73, "work_function_eV": 4.14, "largest_move_of_a_slab_atom_Å": 0.36, "structure_Å": "C 2.35 0.18 2.26; C 2.26 1.37 3.23; C 1.66 0.93 4.57; C 3.57 2.12 3.48; C 0.25 8.43 2.26; C 0.17 9.63 3.23; C -0.43 9.19 4.57; C 1.48 10.38 3.48; C 3.70 6.37 2.26; C 3.62 7.56 3.23; C 3.02 7.13 4.57; C 4.93 8.31 3.48; C 7.15 4.31 2.26; C 7.07 5.50 3.23; C 6.47 5.06 4.57; C 8.38 6.25 3.48; C -1.11 2.24 2.26; C -1.19 3.44 3.23; C -1.79 3.00 4.57; C 0.12 4.18 3.48"}}, {"copies": 6, "per_nm²": 5.0, "each_further_copy_eV": {"rev-vdW-DF2": 3.65, "r²SCAN+rVV10": 3.89, "optB88-vdW": 3.5, "RPBE": 5.98, "range": "2.48 eV, 58% of their mean size (0.39 eV without RPBE)", "signs": "agree"}, "mean_of_all_copies_eV": {"rev-vdW-DF2": 2.01, "r²SCAN+rVV10": 2.28, "optB88-vdW": 1.86, "RPBE": 3.56}, "in_rev-vdW-DF2": {"copies_by_their_bonds": {"C to 1 Al": 6}, "bonds_to_the_slab_Å": {"C–Al": "2.00 to 2.05"}, "to_the_nearest_other_copy_Å": "3.10 to 3.33", "mean_bader_charge_e": -0.72, "work_function_eV": 4.07, "largest_move_of_a_slab_atom_Å": 0.54, "structure_Å": "C 0.71 8.89 2.23; C 1.11 10.13 3.05; C 0.54 10.07 4.47; C 2.61 10.35 3.17; C 7.55 3.76 2.22; C 6.67 4.09 3.44; C 5.36 3.32 3.39; C 7.38 3.76 4.76; C -2.71 7.87 2.45; C -2.43 6.79 3.52; C -0.97 6.71 3.95; C -3.25 7.05 4.80; C -0.88 2.45 2.17; C -0.56 3.54 3.20; C -0.73 3.02 4.63; C 0.81 4.21 3.03; C 2.98 0.86 2.33; C 1.97 0.94 3.49; C 0.90 -0.14 3.56; C 2.65 1.07 4.86; C 3.88 6.06 2.20; C 3.77 6.96 3.44; C 3.73 6.18 4.76; C 4.93 7.94 3.47"}}, {"copies": 7, "per_nm²": 5.8, "each_further_copy_eV": {"rev-vdW-DF2": 5.13, "r²SCAN+rVV10": 5.28, "optB88-vdW": 5.06, "RPBE": 7.82, "range": "2.76 eV, 47% of their mean size (0.22 eV without RPBE)", "signs": "agree"}, "mean_of_all_copies_eV": {"rev-vdW-DF2": 2.46, "r²SCAN+rVV10": 2.71, "optB88-vdW": 2.32, "RPBE": 4.17}, "in_rev-vdW-DF2": {"copies_by_their_bonds": {"C to 1 Al": 6, "C to 2 Al; H to 1 Al": 1}, "bonds_to_the_slab_Å": {"C–Al": "2.00 to 2.45", "H–Al": "2.02"}, "to_the_nearest_other_copy_Å": "3.16 to 3.29", "mean_bader_charge_e": -0.75, "work_function_eV": 3.89, "largest_move_of_a_slab_atom_Å": 0.58, "structure_Å": "C 1.04 6.39 2.49; C 0.24 6.06 3.79; C 0.63 4.83 4.62; C 0.26 7.23 4.79; C 4.66 3.59 2.31; C 3.69 2.71 3.12; C 3.73 2.77 4.66; C 2.25 2.92 2.69; C 7.86 4.78 2.48; C 7.86 3.95 3.81; C 6.73 4.22 4.80; C 9.14 4.22 4.62; C 4.85 7.34 2.25; C 4.97 6.86 3.72; C 5.38 7.98 4.68; C 3.77 6.21 4.38; C 10.58 2.58 2.09; C 10.53 1.22 2.78; C 10.36 1.29 4.31; C 11.76 0.38 2.49; C 0.35 10.10 1.85; C 1.48 10.53 2.79; C 0.96 11.09 4.12; C 2.41 9.38 3.09; C -2.18 7.82 2.31; C -3.09 8.50 3.33; C -3.17 7.76 4.67; C -2.62 9.91 3.59"}}, {"copies": 8, "per_nm²": 6.6, "each_further_copy_eV": {"rev-vdW-DF2": 7.12, "r²SCAN+rVV10": 7.4, "optB88-vdW": 7.11, "RPBE": 10.16, "range": "3.05 eV, 38% of their mean size (0.29 eV without RPBE)", "signs": "agree"}, "mean_of_all_copies_eV": {"rev-vdW-DF2": 3.04, "r²SCAN+rVV10": 3.29, "optB88-vdW": 2.92, "RPBE": 4.92}, "in_rev-vdW-DF2": {"copies_by_their_bonds": {"C to 1 Al": 8}, "bonds_to_the_slab_Å": {"C–Al": "2.00 to 2.11"}, "to_the_nearest_other_copy_Å": "2.93 to 3.11", "mean_bader_charge_e": -0.72, "work_function_eV": 3.83, "largest_move_of_a_slab_atom_Å": 0.54, "structure_Å": "C 7.51 7.10 2.11; C 6.54 7.70 3.12; C 6.95 7.55 4.61; C 6.19 9.13 2.73; C 3.05 -0.01 2.34; C 2.63 -0.32 3.81; C 1.65 0.54 4.62; C 3.84 -0.42 4.73; C -0.68 1.87 2.40; C -1.07 2.46 3.80; C -1.30 1.49 5.01; C -0.11 3.51 4.36; C 3.62 7.25 2.37; C 3.70 6.74 3.87; C 3.98 7.86 4.90; C 2.50 6.03 4.49; C 4.41 4.23 2.15; C 3.94 3.13 3.08; C 3.97 3.37 4.62; C 2.52 2.85 2.64; C 0.64 6.29 2.11; C -0.79 6.46 2.59; C -1.61 5.24 2.25; C -0.87 6.82 4.07; C 7.54 3.65 2.28; C 7.22 3.97 3.79; C 6.92 2.65 4.49; C 8.20 4.68 4.75; C 0.55 9.50 2.22; C 1.69 9.54 3.26; C 2.78 10.45 2.77; C 1.33 9.87 4.72"}}, {"copies": 9, "per_nm²": 7.4, "mean_of_all_copies_eV": {"rev-vdW-DF2": 3.85, "r²SCAN+rVV10": 4.12, "optB88-vdW": 3.76, "RPBE": 5.83}, "in_rev-vdW-DF2": {"copies_by_their_bonds": {"C to 1 Al": 7, "C to 2 Al; H to 1 Al": 1, "C to 2 Al; H to 1 Al (×2)": 1}, "bonds_to_the_slab_Å": {"C–Al": "2.03 to 2.26", "H–Al": "1.90 to 2.00"}, "to_the_nearest_other_copy_Å": "2.81 to 3.03", "mean_bader_charge_e": -0.75, "work_function_eV": 3.64, "largest_move_of_a_slab_atom_Å": 1.16, "structure_Å": "C 2.99 0.90 2.23; C 4.08 0.37 3.17; C 4.23 0.80 4.68; C 4.09 -1.12 3.15; C 3.85 6.22 2.74; C 4.09 7.01 4.08; C 2.86 7.53 4.82; C 4.92 6.32 5.19; C -1.53 2.18 2.96; C -2.39 2.43 4.29; C -2.37 3.71 5.16; C -2.24 1.35 5.38; C 5.12 3.31 2.31; C 6.20 3.90 3.22; C 6.24 3.43 4.69; C 7.47 3.71 2.44; C -2.84 6.30 1.25; C -3.65 7.00 2.33; C -5.11 6.82 2.11; C -3.45 6.73 3.83; C 6.75 0.07 1.24; C 7.78 0.15 2.37; C 7.08 0.18 3.70; C 8.77 -0.96 2.37; C 0.78 6.89 2.31; C -0.36 6.43 3.23; C -0.84 5.02 3.01; C -0.12 6.62 4.74; C 1.74 3.73 2.56; C 1.89 3.19 4.02; C 0.79 3.06 5.08; C 2.90 4.04 4.78; C 11.91 -0.63 2.80; C 11.90 -0.13 4.30; C 13.26 0.01 4.93; C 11.24 -1.05 5.33"}}, {"copies": 10, "per_nm²": 8.3, "mean_of_all_copies_eV": {"rev-vdW-DF2": 4.87, "r²SCAN+rVV10": 5.14, "optB88-vdW": 4.81, "RPBE": 7.08}, "in_rev-vdW-DF2": {"copies_by_their_bonds": {"C to 1 Al": 10}, "bonds_to_the_slab_Å": {"C–Al": "1.96 to 2.25"}, "to_the_nearest_other_copy_Å": "2.62 to 2.79", "mean_bader_charge_e": -0.69, "work_function_eV": 4.03, "largest_move_of_a_slab_atom_Å": 0.62, "structure_Å": "C -1.04 2.59 2.25; C -0.58 1.55 3.28; C -0.32 1.71 4.82; C 0.49 0.79 2.57; C 0.48 8.69 2.40; C 0.59 7.64 3.52; C 0.86 7.79 5.07; C 1.71 6.78 3.10; C 4.13 6.88 1.98; C 4.18 5.80 3.06; C 4.26 6.07 4.60; C 5.27 4.93 2.51; C -1.12 5.86 2.10; C -2.02 5.65 3.34; C -1.74 5.94 4.87; C -3.21 6.39 2.88; C 5.83 1.60 2.10; C 4.83 1.65 3.26; C 5.07 2.31 4.66; C 3.64 2.28 2.62; C -2.43 9.89 2.19; C -2.78 9.77 3.72; C -3.13 10.84 4.75; C -1.74 9.00 4.51; C 7.85 3.78 2.14; C 7.54 3.57 3.67; C 7.11 4.60 4.74; C 8.61 2.82 4.45; C 6.71 8.18 2.14; C 6.37 7.80 3.64; C 7.21 7.84 4.94; C 5.22 8.62 4.09; C 3.23 10.20 2.54; C 2.77 9.88 4.03; C 3.50 10.18 5.41; C 1.45 10.49 4.42; C 1.63 4.00 2.05; C 1.40 3.67 3.58; C 2.46 3.86 4.66; C 0.24 4.32 4.30"}}], "denser_layers": "The search stopped once further copies bound over 3.5 eV more weakly than a lone one on PET-MAD. Beyond 6 in the cell further copies bind over 3.5 eV more weakly than a lone one in rev-vdW-DF2, so those rows are forced packings. A real layer may saturate well before that, or take up more by rebuilding the face further.", "whether_the_methods_agree_on_further_copies": {"margin_eV": 0.05, "on_each_member's_sign": {"agree": 8, "disagree": 0}, "on_each_pair's_order": {"agree": 24, "disagree": 1, "too_close_to_tell": 3}}, "doubts": ["Some of these results are doubtful; see the notes after them."], "notes_on_the_results": {"doubts": ["With 9 in the cell, atoms of the slab move by up to 1.2 Å, which the listed structures don't show. So those energies include a lifting of atoms or a rebuilding of the face, which wasn't searched for itself. They can lie several eV a cell above the lowest, so no further copy's energy is listed between such a row and the next."]}, "run_times": ["a search for a fragment's layers with the learned potential PET-MAD (220 atoms): 12,603 s on 16 vCPUs (Intel Xeon).", "anneals by molecular dynamics, and relaxations with a learned potential, and not DFT, 10 runs (103 to 220 atoms): 107 to 132 s each on one shared H100.", "relaxations with a learned potential, and not DFT, 10 runs (103 to 220 atoms): 2 to 3 s each on one shared H100.", "rev-vdW-DF2 relaxation of a slab in our DFT code, 41 runs (90 to 220 atoms): 31 to 660 s each on 16 vCPUs (AMD EPYC, Intel Xeon).", "rev-vdW-DF2 single point on a slab in our DFT code, with a search for lower electronic states, 10 runs (90 to 194 atoms): 22 to 1,346 s each on 16 vCPUs (AMD EPYC, Intel Xeon).", "r²SCAN+rVV10 single point on a slab in our DFT code, with a search for lower electronic states, 9 runs (90 to 194 atoms): 114 to 594 s each on 16 vCPUs (AMD EPYC, Intel Xeon).", "optB88-vdW single point on a slab in our DFT code, with a search for lower electronic states, 9 runs (90 to 194 atoms): 49 to 123 s each on 16 vCPUs (AMD EPYC, Intel Xeon).", "RPBE single point on a slab in our DFT code, with a search for lower electronic states, 9 runs (90 to 194 atoms): 35 to 205 s each on 16 vCPUs (AMD EPYC, Intel Xeon).", "rev-vdW-DF2 single point on a slab in our DFT code, with a search for lower electronic states, 2 runs (207 to 220 atoms): 204 to 513 s each on 32 vCPUs (AMD EPYC, Intel Xeon).", "r²SCAN+rVV10 single point on a slab in our DFT code, with a search for lower electronic states, 2 runs (207 to 220 atoms): 97 to 114 s each on 32 vCPUs (AMD EPYC).", "optB88-vdW single point on a slab in our DFT code, with a search for lower electronic states, 2 runs (207 to 220 atoms): 29 to 57 s each on 32 vCPUs (AMD EPYC).", "RPBE single point on a slab in our DFT code, with a search for lower electronic states, 2 runs (207 to 220 atoms): 26 s each on 32 vCPUs (AMD EPYC)."]}